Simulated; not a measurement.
{"formula": "Cr2Pt9Ag", "space_group": "P4/mmm", "property": "altermagnetism and spin splitting", "method": {"name": "r²SCAN", "program": "dft", "known_error": "Its classing of a given order agreed with a second analysis for all 137 antiferromagnets in our tests, so it is as sure as the calculated order and structure."}, "notes": ["The values leave out spin–orbit coupling.", "The remaining notes are on the crystal's structure and ground state.", "r²SCAN puts the magnetic metals Cr, Fe and Co too low in energy beside many of their compounds, so one that has been made can seem unstable, most of all where that element is among its competing phases.", "r²SCAN can give a metal moments that are too large, or that the real one lacks, and can choose the wrong order."], "structure": {"cell": {"a": 3.928, "c": 11.76}, "sites": [["Cr", "2g", 0, 0, 0.3337], ["Pt", "1c", 0.5, 0.5, 0], ["Pt", "2e", 0, 0.5, 0.5], ["Pt", "2h", 0.5, 0.5, 0.3362], ["Pt", "4i", 0, 0.5, 0.1734], ["Ag", "1a", 0, 0, 0]], "relaxed_in": "r²SCAN", "starting_structure": "a calculated one from the Alexandria database"}, "values": {"is_altermagnet": false, "largest_spin_moment_within_a_sphere_μB": 3.17}, "ground_state": {"method": "r²SCAN", "program": "dft", "energy_above_hull_meV_per_atom": 17, "magnetic_order": "antiferromagnetic"}, "notes_on_the_results": {"notes": ["In the calculated order, spins are opposed in all of the Cr–Cr pairs at 3.91 Å and in all at 3.93 Å. The real crystal's pattern can be another.", "It isn't an altermagnet, since a translation takes one spin's atoms to the other's, which makes the two spins' bands the same at every k-point. None of the orders that were searched is one."]}}